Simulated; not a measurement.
{"formula": "NaHg2MnCl8", "space_group": "P-1", "property": "relaxed structure and formation energy", "method": {"name": "r²SCAN+U+rVV10 (U = 1.7 eV on Mn)", "program": "dft", "known_error": "On oxides and halides with a U in our tests, it missed measured formation enthalpies by 0.03 eV per atom and volumes by 2% on average. Its competing phases and elements may have used any of our builds. Put on one zero, their energies agreed within 0.13 meV per atom in nine of ten, but about one magnetic run in fifty ended in another state."}, "notes": ["The values with spin–orbit coupling rest on a further run, with no atom moved and the spins started along c. All the others leave it out.", "The hull is built from a list of measured and predicted phases of these elements, in the same method. Most of those were relaxed by a learned potential and then loosely by DFT, which in a few left the potential's cell as it was.", "The energies of the metals with a U, and of O₂, F₂ and Cl₂, each have a shift that is fitted to measured formation enthalpies.", "A label such as Cl1 counts that element's sites, in the structure's order.", "The formation energy is relative to bcc Na, solid Hg, Mn's fitted energy and Cl₂'s fitted energy.", "Our list of phases has no other structure of this formula, so none was compared.", "In our tests on five chlorides and bromides, the gap in r²SCAN with a U was up to 1.5 eV too narrow.", "r²SCAN+U+rVV10 can choose the wrong magnetic order, or give one to a crystal that really has none."], "caution": "Some of these results are doubtful; see the notes after them.", "values": {"formation_energy_eV_per_atom": -1.125, "energy_above_hull_meV_per_atom": 27, "band_gap_eV": 0.84, "gap_is_direct": false, "least_direct_gap_eV": 1.07, "density_g_per_cm3": 4.31, "volume_Å3_per_atom": 24.46, "magnetic_order": "ferromagnetic", "kind_of_order_is_decided_in_this_method": false, "net_moment_μB_per_formula_unit": 4.0, "formation_energy_with_spin_orbit_eV_per_atom": -1.121, "band_gap_with_spin_orbit_eV": 0.84, "dimensions_of_bonding": 3, "is_polar": false, "nearest_neighbours_Å": {"Mn–Cl": 2.27, "Hg–Cl": 2.45, "Na–Cl": 2.74}, "neighbours": {"Na": "6 Cl (2 at 2.74, 2 at 2.80 and 2 at 2.85 Å) [NaCl₆ octahedron, angles 74 to 106°]", "Hg": "5 Cl (3 at 2.45 to 2.51 and 2 at 2.89 to 3.13 Å) [2 more Cl at 3.60 to 3.61 Å]", "Mn": "6 Cl (2 at 2.27, 2 at 2.37 and 2 at 2.61 Å) [MnCl₆ octahedron, uneven bonds]", "Cl1": "1 Hg at 2.51 Å, 1 Mn at 2.61 Å and 1 Na at 2.80 Å", "Cl2": "1 Mn at 2.27 Å, 1 Na at 2.85 Å and 1 Hg at 3.13 Å", "Cl3": "1 Mn at 2.37 Å and 1 Hg at 2.48 Å (Mn–Cl–Hg 103°)", "Cl4": "2 Hg at 2.45 and 2.89 Å and 1 Na at 2.74 Å"}, "shortest_distances_of_other_pairs_Å": {"Hg–Mn": 3.79, "Hg–Hg": 3.94, "Na–Hg": 3.96, "Na–Mn": 3.97}, "lowest_mixture_of_other_formulas": [{"formula": "HgCl2", "space_group": "Pnma", "share_of_atoms": 0.5, "formation_energy_eV_per_atom": -0.77, "structure_is_from": "the Materials Project"}, {"formula": "MnCl3", "space_group": "P-1", "share_of_atoms": 0.25, "formation_energy_eV_per_atom": -1.253, "structure_is_by_analogy": true}, {"formula": "Na6MnCl8", "space_group": "Fm-3m", "share_of_atoms": 0.156, "formation_energy_eV_per_atom": -2.003, "structure_is_from": "the Materials Project"}, {"formula": "Na2MnCl6", "space_group": "P2_1/c", "share_of_atoms": 0.094, "formation_energy_eV_per_atom": -1.496, "structure_is_from": "Alexandria"}], "energy_above_that_mixture_meV_per_atom": 27}, "structure": {"cell": {"a": 6.371, "b": 6.213, "c": 7.938, "alpha": 105.96, "beta": 91.69, "gamma": 102.51}, "sites": [["Na", "1a", 0, 0, 0], ["Hg", "2i", 0.4751, 0.7531, 0.2061], ["Mn", "1b", 0, 0, 0.5], ["Cl", "2i", 0.0755, 0.7219, 0.2087], ["Cl", "2i", 0.1408, 0.811, 0.6654], ["Cl", "2i", 0.3451, 0.2446, 0.5117], ["Cl", "2i", 0.4147, 0.2586, 0.089]], "relaxed_in": "r²SCAN+U+rVV10 (U = 1.7 eV on Mn)", "before_relaxation": {"source": "a calculated one from the Alexandria database", "space_group": "P-1", "cell": {"a": 6.624, "b": 6.968, "c": 8.16, "alpha": 104.76, "beta": 93.85, "gamma": 103}, "sites": [["Na", "1a", 0, 0, 0], ["Hg", "2i", 0.478, 0.7184, 0.1973], ["Mn", "1b", 0, 0, 0.5], ["Cl", "2i", 0.1222, 0.7736, 0.2184], ["Cl", "2i", 0.1657, 0.8664, 0.6764], ["Cl", "2i", 0.2932, 0.27, 0.5337], ["Cl", "2i", 0.3938, 0.2839, 0.0859]]}}, "notes_on_the_results": {"notes": ["DFT reaches this structure both by itself and after a learned potential has taken the relaxation's first steps. No distortion of lower symmetry was looked for, except any that an order of spins or orbitals brings, so the crystal may be unstable against one.", "Another state ties with parallel spins, which are shown by convention.", "The crystal's relaxation moved far from the starting structure.", "Through its 6 Cl, Na shares edges with 2 Hg and 2 Mn, and corners with 4 Hg. Through its 5 Cl, Hg shares edges with 1 Na, 1 Hg and 1 Mn, and corners with 2 Na and 1 Mn. Through its 6 Cl, Mn shares edges with 2 Na and 2 Hg, and corners with 2 Hg.", "The strongest bonds, judged by their lengths, form a three-dimensional network, which would be layers without the Hg–Cl bonds of 2.89 Å or more.", "The magnetic order is undecided, since the lowest states are too close to rank with confidence.", "The gap depends on the order: in r²SCAN+U+rVV10 and on the same k-points, another state, with opposed spins and no net moment, has a gap that is 0.21 eV wider.", "Occupations of the d shells' natural orbitals, out of 1 for each spin, with U = 1.7 eV on Mn: Mn, majority 1.00 × 3, 0.99, 0.62 and minority 0.25, 0.14, 0.07, 0.06, 0.04.", "The electrons with a U may settle in several states, and this is the lowest that a search found in this cell.", "The band gap is indirect, from the zone-boundary point k = (0, 0.5, 0) to the zone-boundary point k = (0.5, −0.5, 0.5). Both edges of the gap belong to the majority spin. The least direct gap within one spin lies at a point near k = (−0.18, 0.39, 0.1). Here k is in the reciprocal axes of the conventional cell."]}, "run_times": {"relaxation_and_ground_state": ["The learned potential PET-OMat, first guess at the structure, which DFT may not use (12 atoms): 10 s on 4 vCPUs (AMD EPYC).", "r²SCAN+U+rVV10 single point, 21 runs (spin-polarised): from 4 s (12 atoms, 48 k-points, light settings) to 42 s (12 atoms, 144 k-points) on 16 vCPUs, summing to 5.4 min.", "r²SCAN+U+rVV10 single point, 2 runs (12 atoms, 18 k-points, spin-polarised, light settings): 13 to 15 s each on 4 vCPUs (Intel Xeon).", "r²SCAN+U+rVV10 search for the lowest filling of the orbitals, 3 runs (12 atoms, spin-polarised, light settings): from 30 s (12 k-points) to 39 s (8 k-points) on 4 vCPUs (Intel Xeon), summing to 1.8 min.", "r²SCAN+U+rVV10 relaxation, 6 runs (spin-polarised): from 16 s (12 atoms, 40 k-points, 2 steps) to 58 s (24 atoms, 72 k-points, 2 steps) on 16 vCPUs (Intel Xeon), summing to 3.4 min.", "r²SCAN+U+rVV10 single point with band energies, 4 runs (12 atoms, spin-polarised): from 11 s (144 k-points, bands at 59 k-points) to 56 s (144 k-points, bands at 276 k-points) on 16 vCPUs, summing to 1.9 min.", "r²SCAN+U+rVV10+SOC single point with band energies (12 atoms, 48 k-points, bands at 22 k-points): 34 s on 16 vCPUs (Intel Xeon).", "Together these used 3.2 vCPU-hours."]}}